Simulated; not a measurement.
{"formula": "Cs2Rb2HgSb2", "space_group": "R-3m", "property": "electric field gradients and quadrupole couplings", "method": {"name": "r²SCAN+rVV10", "program": "dft", "known_error": "These runs use's own PAW data, which differ from the ground state's."}, "notes": ["The gradients are for atoms at rest. Vzz is the tensor's principal value of largest size. A coupling is the size of eQVzz/h, for the isotope's tabulated quadrupole moment Q (Stone, IAEA, INDC(NDS)-0833, 2021).", "Spin–orbit coupling is left out, which can move the gradients at and beside Hg and Sb. In our tests it moved some heavy elements' by next to nothing, and Bi's in Bi₂Se₃ by over half.", "We haven't compared a gradient at Hg with measurement, so the known error doesn't cover it.", "The remaining notes are on the crystal's structure and ground state.", "Without spin–orbit coupling, a narrow gap in r²SCAN+rVV10 of a compound of Sb, Te, Hg or Tl can be too wide as well as too narrow."], "structure": {"cell": {"a": 6.37, "c": 30.12}, "sites": [["Cs", "6c", 0, 0, 0.3763], ["Rb", "6c", 0, 0, 0.2081], ["Hg", "3a", 0, 0, 0], ["Sb", "6c", 0, 0, 0.0884]], "relaxed_in": "r²SCAN+rVV10", "starting_structure": "a calculated one from the Open Quantum Materials Database"}, "values": {"sites": {"Cs": {"Vzz_1e21_V_per_m2": 8.87, "asymmetry": 0.0, "isotope": "133Cs", "quadrupole_coupling_size_MHz": 0.736, "highest_NQR_line_MHz": 0.158}, "Rb": {"Vzz_1e21_V_per_m2": 1.45, "asymmetry": 0.0, "isotope": "87Rb", "quadrupole_coupling_size_MHz": 4.67, "highest_NQR_line_MHz": 2.33}, "Hg": {"Vzz_1e21_V_per_m2": -66.7, "asymmetry": 0.0, "Vzz_axis": "along c (towards a neighbouring Sb)", "isotope": "201Hg", "quadrupole_coupling_size_MHz": 624, "highest_NQR_line_MHz": 312}, "Sb": {"Vzz_1e21_V_per_m2": 24.4, "asymmetry": 0.0, "isotope": "121Sb", "quadrupole_coupling_size_MHz": 320, "highest_NQR_line_MHz": 95.9}}}, "ground_state": {"method": "r²SCAN+rVV10", "program": "dft", "energy_above_hull_meV_per_atom": 1, "magnetic_order": "none"}, "run_times": {"this_property": ["r²SCAN+rVV10 single point with electric field gradients (7 atoms, 108 k-points): 13 s on 4 vCPUs (Intel Xeon)."]}}